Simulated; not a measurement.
{"formula": "Ba2Ni2Ga", "space_group": "C2/c", "property": "relaxed structure and formation energy", "method": {"name": "r²SCAN", "program": "dft", "known_error": "On alloys and other crystals with few anions or none in our tests, it missed measured formation enthalpies by 0.05 eV per atom and volumes by 1.5% on average. Its competing phases and elements may have used any of our builds. Put on one zero, their energies agreed within 0.13 meV per atom in nine of ten, but about one magnetic run in fifty ended in another state."}, "notes": ["The hull is built from a list of measured and predicted phases of these elements, in the same method. Most of those were relaxed by a learned potential and then loosely by DFT, which in a few left the potential's cell as it was.", "In our tests the cohesive energies of 22 transition metals missed by 0.4 eV per atom on average, and a compound carries its elements' errors in proportion.", "The states at the Fermi level are averaged over about 0.1 eV.", "The formation energy is relative to bcc Ba, ferromagnetic fcc Ni and α-Ga."], "caution": "Some of these results are doubtful; see the notes after them.", "structure": {"cell": {"a": 10.598, "b": 6.116, "c": 8.034, "beta": 103.1}, "sites": [["Ba", "8f", 0.1558, 0.1153, 0.1571], ["Ni", "8f", 0.0982, 0.3974, 0.5063], ["Ga", "4e", 0, 0.6046, 0.25]], "relaxed_in": "r²SCAN", "before_relaxation": {"source": "a guess, made by putting other elements into a known structure and scaling its cell", "space_group": "C2/c", "cell": {"a": 10.477, "b": 5.944, "c": 8.294, "beta": 104.02}, "sites": [["Ba", "8f", 0.1523, 0.1371, 0.1508], ["Ni", "8f", 0.1325, 0.36, 0.501], ["Ga", "4e", 0, 0.6509, 0.25]]}}, "values": {"formation_energy_eV_per_atom": -0.13, "energy_above_hull_meV_per_atom": 121, "cohesive_energy_eV_per_atom": 3.37, "band_gap_eV": 0.0, "states_at_fermi_level_per_eV_per_atom": 0.48, "unenhanced_sommerfeld_coefficient_mJ_per_K2_per_mol_of_atoms": 1.13, "density_g_per_cm3": 6.05, "volume_Å3_per_atom": 25.36, "magnetic_order": "none", "dimensions_of_bonding": 3, "is_polar": false, "nearest_neighbours_Å": {"Ni–Ni": 2.41, "Ni–Ga": 2.42, "Ba–Ni": 3.22}, "neighbours": {"Ba": "6 Ni at 3.22 to 3.46 Å, 4 Ga at 3.55 to 3.73 Å and 5 Ba (2 at 3.77, 2 at 3.92 and 1 at 3.94 Å)", "Ni": "1 Ni at 2.41 Å, 2 Ga at 2.42 and 2.44 Å and 6 Ba at 3.22 to 3.46 Å", "Ga": "4 Ni (2 at 2.42 and 2 at 2.44 Å) and 8 Ba at 3.55 to 3.73 Å"}, "lowest_mixture_of_other_formulas": [{"formula": "BaNi2Ga", "space_group": "R-3m", "share_of_atoms": 0.8, "formation_energy_eV_per_atom": -0.313, "structure_is_from": "OQMD"}, {"formula": "Ba", "share_of_atoms": 0.2}], "energy_above_that_mixture_meV_per_atom": 120}, "notes_on_the_results": {"notes": ["DFT reaches this structure both by itself and after a learned potential has taken the relaxation's first steps. No distortion of lower symmetry was looked for, except any that an order of spins or orbitals brings, so the crystal may be unstable against one.", "The crystal's relaxation moved far from the starting structure.", "The crystal lies 121 meV per atom above another structure of this formula, one from Alexandria in space group R-3m. That structure has a formation energy of −0.251 eV per atom and 28.6 Å³ per atom, and is listed with 5 atoms in its primitive cell. On its own mesh of k-points, that structure's gap is zero in r²SCAN.", "No lower state came from starting with parallel or opposed spins."]}, "run_times": {"relaxation_and_ground_state": ["The learned potential PET-OMat, first guess at the structure, which DFT may not use (10 atoms): 11 s on 4 vCPUs (AMD EPYC).", "r²SCAN single point, 3 runs (10 atoms): from 15 s (144 k-points, light settings) to 25 s (48 k-points, spin-polarised) on 4 vCPUs, summing to 59 s.", "r²SCAN single point, 9 runs: from 10 s to 20 s (both of those: 10 atoms, 144 k-points, spin-polarised, light settings) on 16 vCPUs, summing to 2.0 min.", "r²SCAN relaxation, 2 runs (10 atoms): 11 s (72 k-points, 7 steps) and 12 s (144 k-points, 5 steps) on 16 vCPUs (AMD EPYC).", "r²SCAN single point with band energies (10 atoms, 192 k-points, bands at 268 k-points): 20 s on 16 vCPUs (AMD EPYC).", "Together these used 48 vCPU-minutes."]}}